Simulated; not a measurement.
{"formula": "CuBr", "space_group": "F-43m", "property": "the band gap in LAK, TASK, mTASK or HLE17, semilocal stand-ins for a hybrid", "method": {"name": "a meta-GGA made for gaps, starting from the crystal as relaxed in r²SCAN", "program": "VASP 6.6.1", "settings": {"functional": "TASK"}, "run_in": "TASK", "in_general": "Each meta-GGA is self-consistent on the ground state's structure and magnetic order, without spin–orbit coupling. In our tests against measured gaps, mean errors for s–p semiconductors and wide-gap insulators were: TASK +0.1 and −0.5 eV, mTASK +0.4 and +0.5, LAK −0.2 and −2.4, HLE17 −0.3 and −1.7, and r²SCAN −0.6 and −2.5. All were low for oxides with empty d shells, and TASK averaged −0.7 in oxides and fluorides. VASP gives the levels, and our own scripts find the band edges. Any check in GPAW calls Libxc through a wrapper of our own for LAK and HLE17, and makes some of its PAW files afresh."}, "structure": {"cell": {"a": 5.656}, "sites": [["Cu", "4a", 0, 0, 0], ["Br", "4c", 0.25, 0.25, 0.25]], "relaxed_in": "r²SCAN", "starting_structure": "a measured one from the Crystallography Open Database"}, "values": {"band_gap_in_TASK_in_eV": 1.79, "excess_of_the_least_direct_gap_over_the_band_gap_in_TASK_in_eV": 0}, "notes_on_the_results": {"notes": ["Band gap in TASK, by VASP, on the structure that r²SCAN gave: 1.79 eV, direct, at Γ.", "Band gap in r²SCAN itself, by our DFT code in the ground state: 0.90 eV, direct, at Γ."]}, "run_times": {"this_calculation": ["VASP, TASK ground state and band-edge search (2 atoms, 432 k-points): 37 s on 16 vCPUs (AMD EPYC)."]}}